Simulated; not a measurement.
{"material": "amorphous Al₆₆Si₃₄ oxide", "family": "amorphous high-κ oxides", "design": {"base": "Al", "second": "Si", "second_percent": 34, "third": null, "third_percent": 0, "fourth": null, "fourth_percent": 0, "nitrogen": 0}, "nominal_atomic_percent": {"Al": 24.72, "O": 62.55, "Si": 12.73}, "method": "The learned potential PET-MAD-S 1.6 cooled 6 melts of about 98 atoms (starting temperature 3600 to 4100 K) at 80 to 91 K/ps, with its pressure corrected to DFT's, to 45% of their starting temperature, and then to 300 K in a few ps. r²SCAN+rVV10 then relaxed each glass's atoms and volume at 0 K. Springs kept the hot anions from pairing. So fast a quench leaves more disorder than a real glass has, and the composition may really crystallise or unmix. VASP then calculated the cells in r²SCAN+rVV10 at one k-point, without spin. A cell counts as relaxed if no force is over 0.15 eV/Å. A learned potential proposes how the ions follow a strain or a field, and directions in which it slides are pinned. That can leave one cell's modulus a fifth too high. The moduli are Voigt's averages, an upper bound. Neighbours are counted within 1.32 times the cation's usual distance to its three nearest anions, and their means are over the cations. The mean bond length averages each kind of bond's median. The formation energy is from the elements' crystals and molecules, whose runs had their own cutoff and k-meshes, with no correction. The electrons' responses are plain r²SCAN's. The spectrum is of independent electrons on a finer mesh, with the empty bands raised by HSE06's shift. Tauc's line is fitted where α is 30,000 to 200,000 per cm, and no gap is given where it ends well below the cells' lowest transitions. The index is at 633 nm, from ε∞ in a finite field, with that spectrum's dispersion.", "check_against_measurements": {"summary": "Against measurements on dense films and bulk glasses of oxides and oxynitrides, this method's mean error, and its root-mean-square error in a change, were: density 1% low and 5% (45 cases); Young's modulus 18% low and 21% (29 cases); index 1% high and 3% (34 cases); dielectric constant κ 3% low and 37% (76 cases); Tauc gap 13% low and 23% (31 cases, and 1 with no value). Over amorphous materials of all sorts, they were 1% high and 2% for 50 bond lengths, and 1% high and 13% for 53 coordination numbers. No formation energy or thermal conductivity was compared.", "properties": {"density": {"bar": "met", "least_change_taken_as_resolved": "12%"}, "Young's modulus": {"bar": "missed, with an error in a change of 21% (23% among films), against a bar of 11% and 64% for predicting no change", "least_change_taken_as_resolved": "26%"}, "refractive index": {"bar": "missed, with an error in a change of 4.1% among films, against a bar of 3.5% and 19% for predicting no change", "least_change_taken_as_resolved": "7%"}, "dielectric constant κ": {"bar": "missed, with an error in a change of 37% (45% among films), against a bar of 15% and 90% for predicting no change", "least_change_taken_as_resolved": "57%"}, "Tauc gap": {"bar": "missed, with an error in a change of 23%, against a bar of 9% and 39% for predicting no change", "least_change_taken_as_resolved": "26%"}, "mean bond length": {"bar": "missed, with an error in a change of 2.7% among films, against a bar of 2% and 22% for predicting no change", "least_change_taken_as_resolved": "4%"}, "mean coordination number": {"bar": "missed, with an error in a change of 13% (15% among films), against a bar of 10% and 69% for predicting no change", "least_change_taken_as_resolved": "17%"}}}, "density_g_per_cm3": {"mean": 2.886, "standard_error": 0.024, "cells": 6}, "youngs_modulus_gpa": {"mean": 125.773, "standard_error": 2.748, "cells": 6}, "refractive_index": {"mean": 1.62, "standard_error": 0.007, "cells": 4}, "static_dielectric_constant": {"mean": 7.084, "standard_error": 0.179, "cells": 4}, "tauc_gap_ev": {"mean": 5.93, "standard_error": 0.065, "cells": 4}, "mean_coordination": {"mean": 4.321, "standard_error": 0.029, "cells": 6}, "mean_bond_length_angstrom": {"mean": 1.749, "standard_error": 0.004, "cells": 6}, "formation_energy_ev_per_atom": {"mean": -3.093, "standard_error": 0.005, "cells": 6}, "reuss_lower_bound_on_youngs_modulus_gpa": 113.349, "neighbours": {"Al": {"O": {"number": 4.459, "median_distance_angstrom": 1.807}}, "O": {"Al": {"number": 1.764, "median_distance_angstrom": 1.807}, "Si": {"number": 0.824, "median_distance_angstrom": 1.624}}, "Si": {"O": {"number": 4.053, "median_distance_angstrom": 1.624}}}, "spectrum": {"note": "Near and below the gap it includes the defect states that so fast a quench leaves.", "photon_energy_ev": [4.9, 5.4, 5.9, 6.4, 6.9, 7.4, 7.9, 8.4, 8.9], "epsilon_2": [0.0, 0.005, 0.016, 0.048, 0.146, 0.272, 0.423, 0.619, 0.814]}, "notes_on_the_results": {"remarks": ["HSE06's highest filled and lowest empty levels at Γ, which may be a defect's, lie 5.67, 5.71, 5.38, 5.42 eV apart in the cells. It puts the six levels on each side of the gap 1.16 eV further apart, on average, than r²SCAN does.", "Tauc's line is fitted to the cells' mean r²SCAN spectrum of independent electrons, raised by that much, where α is 30,000 to 200,000 cm⁻¹. α first reaches 10,000 cm⁻¹ at 6.45 eV and 100,000 cm⁻¹ at 8.00 eV.", "The cells' own indices are 1.610, 1.627, 1.635, 1.606, and those cells' mean density is 2.905 g/cm³."]}, "run_times": ["melt and quench on the learned potential PET-MAD-S 1.6 (with VASP's single points, to correct its pressure), 4 runs (96 to 104 atoms): 2,760 to 6,846 s each on 4 vCPUs (AMD EPYC, Intel Xeon).", "r²SCAN+rVV10 relaxation in VASP, 6 runs (96 to 104 atoms): 166 to 361 s each on 16 vCPUs (AMD EPYC, Intel Xeon).", "r²SCAN response to a field in VASP, 4 runs (96 to 104 atoms): 445 to 1,262 s each on 16 vCPUs (AMD EPYC, Intel Xeon).", "r²SCAN+rVV10 force constants in VASP, 4 runs (96 to 104 atoms): 507 to 585 s each on 16 vCPUs (AMD EPYC).", "r²SCAN+rVV10 elastic constants in VASP, 6 runs (96 to 104 atoms): 587 to 1,052 s each on 16 vCPUs (AMD EPYC, Intel Xeon).", "HSE06 levels in VASP, 4 runs (96 to 104 atoms): 91 to 320 s each on 16 vCPUs (AMD EPYC, Intel Xeon).", "r²SCAN optical spectrum in VASP, 4 runs (96 to 104 atoms): 332 to 677 s each on 16 vCPUs (AMD EPYC).", "melt and quench on the learned potential PET-MAD-S 1.6, 2 runs (96 atoms): 2,805 to 2,963 s each on 4 vCPUs (Intel Xeon)."]}